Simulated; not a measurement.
{"formula": "LiPuN2", "space_group": "I4_1/amd", "property": "plasma frequency and Fermi velocity", "method": {"name": "r²SCAN", "program": "The DFT code and BoltzTraP2 26.3.1", "known_error": "In our tests on 28 metals, its plasma frequencies missed the measured ones by 13% in the median and were mostly too high, most of all in the magnets Fe and FeSn, at 1.7 and 2.6 times the measured."}, "notes": ["BoltzTraP2 interpolated the bands from 444 irreducible k-points. The sums over the Fermi surface are at 300 K, without spin–orbit coupling. The plasma frequency is Drude's, unscreened. All electrons are taken to have one mean free path λ, which isn't calculated. Correlations that make electrons heavier are left out.", "In reality an actinide's 5f bands are much changed by spin–orbit coupling and by correlation, which are left out, so these figures are only a rough guide wherever those bands reach the Fermi level.", "These are the figures of the magnetic order that is given, and can change much with that order.", "The remaining notes are on the crystal's structure and ground state.", "A partly filled 5f shell has several states in r²SCAN, and a calculation can end in one that is up to 0.1 eV per atom above the lowest, with another gap and another ranking of the magnetic orders. In our tests, r²SCAN's volumes for metals with moments on plutonium ran from 6% too small to 10% too large.", "The ground state's moments on plutonium are the spins alone, without the orbital moments that spin–orbit coupling brings. The real moments on plutonium, and their order, may be quite different, and in many such metals they vanish.", "DFT can miss strong correlation in the 5f bands of plutonium, so the real states at the Fermi level may be quite different.", "r²SCAN can give a metal moments that are too large, or that the real one lacks, and can choose the wrong order."], "structure": {"origin_choice": 2, "cell": {"a": 4.309, "c": 11.138}, "sites": [["Li", "4a", 0, 0.75, 0.125], ["Pu", "4b", 0, 0.25, 0.375], ["N", "8e", 0, 0.25, 0.1659]], "relaxed_in": "r²SCAN", "starting_structure": "a calculated one, made by putting other elements into a structure from the Materials Project or the Crystallography Open Database and relaxing it with the learned potential PET-OMat"}, "values": {"plasma_frequency_eV": 1.04, "rms_fermi_velocity_1e5_m_per_s": 1.41, "resistivity_times_mean_free_path_1e-16_ohm_m2": 71.2, "lowest_plasma_frequency_eV": 0.97, "highest_plasma_frequency_eV": 1.07, "resistivity_times_mean_free_path_along_best_axis_1e-16_ohm_m2": 66.8, "resistivity_times_mean_free_path_along_worst_axis_1e-16_ohm_m2": 82.1, "spin_polarisation_of_current_percent": 100}, "ground_state": {"method": "r²SCAN", "program": "dft", "energy_above_hull_meV_per_atom": 0, "magnetic_order": "ferromagnetic"}, "notes_on_the_results": {"notes": ["The plasma frequency is 1.07 eV in the ab plane and 0.97 along c, with a root mean square of 1.04.", "The resistivity times λ is 66.8 × 10⁻¹⁶ Ω m² in the ab plane and 82.1 along c, with a harmonic mean of 71.2.", "The mean plasma frequency is 1.04 eV for the majority spin and 0.00 eV for the minority spin, which add in squares. In these sums the two spins have 0.27 and 0.00 states per eV and atom. With one relaxation time, the current's spin polarisation is 100%, in favour of the majority spin.", "The remaining notes are on the crystal's structure and ground state.", "Spin–orbit coupling takes the ground state's density of states at the Fermi level from 0.30 to 0.06 per eV per atom."]}, "run_times": {"this_property": ["r²SCAN single point with band energies, 5 runs (8 atoms, 864 k-points, spin-polarised): from 21 s (bands at 89 k-points) to 56 s (bands at 444 k-points) on 16 vCPUs (Intel Xeon), summing to 3.1 min.", "BoltzTraP2, band interpolation and Boltzmann transport, 3 runs (8 atoms, 7 bands): from 4 s (89 irreducible k-points) to 6 s (444 irreducible k-points) on 4 vCPUs (AMD EPYC), summing to 14 s.", "Together these used 51 vCPU-minutes."]}}